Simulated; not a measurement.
{"formula": "NaUI4", "space_group": "C2/m", "property": "orbital make-up of the electronic states", "method": {"name": "r²SCAN+rVV10, with Löwdin's projections of the states", "program": "our DFT code", "known_error": "In our tests on 61 crystals, our DFT code and VASP agreed within 0.05 eV on a centre and 1 point on a share nine times in ten, but another choice of orbitals often changes a share by 10 to 60% of itself, and typically moves a centre by 0.1 eV, or by 0.3 for an early metal's d and 0.7 for a metal's p."}, "notes": ["Our DFT code projects the states on free atoms' orbitals, made orthogonal by Löwdin's method, and our own script averages over energy, so counts and shares are approximate.", "A shell's centre is the mean energy of the middle 80% of its filled states, over all its element's atoms, and its marks are the means around their 10% and 90% points. Its count includes its share of the bonds, so a formally empty shell has one too.", "Energies are from the valence-band top, and states are counted down to −12 eV, or −17 for U 6d and I 5p. A shell may have gaps between its marks, so its centre is a mean and needn't be a level. Weight in a distant band can pull a mark far out, and the centre too.", "In reality the 5f states of U are much changed by spin–orbit coupling and by correlation, which are left out, so their figures are only a rough guide.", "The shares of the highest filled and the lowest empty state are means over any states that are degenerate with them. Those within 0.3 eV can differ, since a flatter band nearby can outweigh that state.", "The rest of the states lies in shells that aren't named, such as most elements' outer s, or in no orbital, as between the atoms. Most metals' empty p shells aren't projected on, so their neighbours' counts and shares take in part of that weight.", "The d shell of U is wide enough to take in part of the neighbours' states, so its weight in the filled states can be too high.", "These states are calculated without spin–orbit coupling, which would split I 5p.", "The remaining notes are on the crystal's structure and ground state.", "A partly filled 5f shell has several states in r²SCAN, and a calculation can end in one that is up to 0.1 eV per atom above the lowest, with another gap and another ranking of the magnetic orders.", "The ground state's moments on uranium are the spins alone, without the orbital moments that spin–orbit coupling brings. The real moments on uranium, and their order, may be quite different, or they may vanish.", "r²SCAN puts the filled 5f levels of uranium too high and the empty ones too low, so the real gap may be much wider than r²SCAN's, as it was by 1.5 to 2 eV in our tests of three dioxides.", "With spin–orbit coupling a gap in r²SCAN+rVV10 is usually too narrow, so it needn't be nearer the real one than the gap without.", "r²SCAN+rVV10 can choose the wrong magnetic order, or give one to a crystal that really has none."], "caution": "The crystal's structure or ground state is in some doubt; see the notes after the results.", "structure": {"cell": {"a": 14.259, "b": 4.539, "c": 7.797, "beta": 100.22}, "sites": [["Na", "2a", 0, 0, 0], ["U", "2d", 0, 0.5, 0.5], ["I", "4i", 0.1302, 0, 0.3815], ["I", "4i", 0.3749, 0, 0.1331]], "relaxed_in": "r²SCAN+rVV10", "starting_structure": "a calculated one from the Alexandria database"}, "values": {"filled_shells": {"U 6d": {"electrons_per_atom": 1.9, "centre_eV": null, "lower_mark_eV": null, "upper_mark_eV": -2.7}, "U 5f": {"electrons_per_atom": 3.3, "centre_eV": -0.2, "lower_mark_eV": -1.7, "upper_mark_eV": -0.1}, "I 5p": {"electrons_per_atom": 5.3, "centre_eV": -3.12, "lower_mark_eV": -4.2, "upper_mark_eV": -2.2}}, "shares_within_0.3_eV_of_the_valence_band_top_percent": {"U 5f": 96, "I 5p": 3, "U 6d": 1}, "shares_within_0.3_eV_of_the_conduction_band_bottom_percent": {"U 6d": 76, "U 5f": 9, "I 5p": 7, "the rest": 8}, "shares_of_the_highest_filled_state_percent": {"U 5f": 95, "I 5p": 5}, "shares_of_the_lowest_empty_state_percent": {"U 6d": 85, "I 5p": 6, "the rest": 9}, "other_spins_edge_below_the_valence_band_top_eV": 1.94, "other_spins_edge_above_the_conduction_band_bottom_eV": 0.62, "top_and_bottom_have_opposite_spins": false}, "ground_state": {"method": "r²SCAN+rVV10", "program": "our DFT code", "energy_above_hull_meV_per_atom": 49, "magnetic_order": "ferromagnetic", "kind_of_order_is_decided_in_this_method": false}, "notes_on_the_results": {"notes": ["Part of U 6d lies far down, among the s bands, which pull its lower mark down to −13.3 eV, and can pull its centre too, which comes out at −4.65 eV, so neither is given as a value.", "The remaining notes are on the crystal's structure and ground state.", "The magnetic order is undecided, since the states that were compared may fill their orbitals differently.", "The gap depends on the magnetic order: on the k-points of the final runs in r²SCAN+rVV10, an order with opposed spins at +5.6 meV per U has a gap about 0.4 eV wider than the given order's."]}, "run_times": {"this_property": ["Our DFT code, r²SCAN+rVV10 single point with density of states (6 atoms, 196 k-points, 1,352-point k-mesh for the density of states, spin-polarised): 4.5 min on 16 vCPUs (Intel Xeon)."]}}